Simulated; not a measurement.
{"formula": "CuPH2Se4", "space_group": "P1", "property": "spin–orbit splittings at the band edges", "method": {"name": "r²SCAN with spin–orbit coupling", "program": "dft", "known_error": "In our tests on 11 semiconductors with no atom heavier than tellurium, r²SCAN's split-off energies were typically 5% under the measured ones (in Carrier and Wei, arXiv:cond-mat/0403409), while its gaps are usually too narrow, and its spin splittings have had only one test against measurement (Sakano et al., arXiv:1205.3005)."}, "notes": ["The bands, and so the gap, were made self-consistent with spin–orbit coupling, with no atom moved.", "Coordinates of k are in the reciprocal axes of the conventional cell.", "The remaining notes are on the crystal's structure and ground state.", "r²SCAN puts Cu's and Ag's filled d levels too high, so such a compound's gap is typically 0.6 to 1.1 eV too narrow, and can close."], "structure": {"cell": {"a": 5.676, "b": 5.861, "c": 6.384, "alpha": 115.35, "beta": 115.17, "gamma": 91.23}, "sites": [["Cu", "1a", 0, 0, 0], ["P", "1a", 0.7617, 0.2464, 0.5061], ["H", "1a", 0.318, -0.0162, 0.4915], ["H", "1a", 0.647, 0.5317, 0.9207], ["Se", "1a", 0.1128, 0.1819, 0.7743], ["Se", "1a", 0.3836, 0.8997, 0.2695], ["Se", "1a", 0.6332, 0.6109, 0.725], ["Se", "1a", 0.8195, 0.325, 0.2283]], "relaxed_in": "r²SCAN", "starting_structure": "a calculated one from the Alexandria database"}, "values": {"r²SCAN_gap_without_the_coupling_eV": 1.46, "r²SCAN_gap_with_the_coupling_eV": 1.44, "valence_top_at": "near k = (0.47, 0.52, −0.5)", "conduction_bottom_at": "near k = (−0.54, 0.4, 0.19)", "valence_spin_splitting_meV": 8, "valence_spin_splitting_coefficient_α_eV_Å": 0.11, "conduction_spin_splitting_meV": 17}, "ground_state": {"method": "r²SCAN", "program": "dft", "energy_above_hull_meV_per_atom": 24, "magnetic_order": "none"}, "notes_on_the_results": {"notes": ["Without the coupling, neither edge is a threefold level that lies clear of the other bands, so no split-off energy is given.", "Spins at the valence edge: the band's two branches lie 7.8 meV apart. The edge lies 0.041 Å⁻¹ from the zone-boundary point k = (0.5, 0.5, −0.5), where time reversal makes them meet, and 1.8 meV higher than the band there. Near that point they part by 2αk, with a linear coefficient α of 0.11 eV Å roughly along [1 −2 0], 0.07 roughly along [3 2 3], and next to nothing at right angles to both. The spins mix Rashba's pattern with Dresselhaus's. Their component along any one axis makes up at most 67% of their squared length, with each direction of k weighted by its splitting squared. Rashba's pattern makes up 31% of the spins' squared length, with the same weights.", "Spins at the conduction edge: the band's two branches lie 17 meV apart. The edge lies 0.190 Å⁻¹ from the zone-boundary point k = (0.5, −0.5, 0), where time reversal makes them meet, and 40 meV lower than the band there. That is more than the splitting, so the edge has been moved by something else, and no linear coefficient describes it. Close to that point the band's branches part by 2αk, with α of 0.20 eV Å roughly along [1 0 0] and next to nothing across it, which doesn't count as the edge's."]}, "run_times": {"this_property": ["r²SCAN+SOC single point with band energies (8 atoms, 4×4×4 k-mesh, with a search for the band edges over many further k-points): 34 s on 16 vCPUs (Intel Xeon)."]}}